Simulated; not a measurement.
{"formula": "LaCuS2", "space_group": "P2_1/c", "property": "point defect", "of": {"defect": "La on Cu's site"}, "method": {"name": "HSE06 supercell at one k-point, with the atoms held where r²SCAN left them after a search in PBEsol, and corrected for its size", "program": "VASP 6.6.1, with our DFT code for the band gap and the permittivities, and pydefect 0.10.1 for the correction", "known_error": "This sort of defect wasn't checked systematically, but donors' levels deeper than 0.1 eV were 0.3 eV from measured ones on average, and anion vacancies' 0.5 eV."}, "notes": ["Charges from +2 to −4 were calculated, in a supercell of 48 atoms whose images lie 9.9 Å apart. There, at one mean-value k-point, away from Γ, VASP relaxed 30 defect structures with PBEsol, and then, with r²SCAN, the best at each charge that the defect held. A relaxation stops, often at its first step in the second functional, once it is predicted to gain under 4 meV more in the first or 8 meV in the second, and that gain is counted. One that runs out of steps may have up to 50 meV left. The size correction (after Kumagai and Oba) uses a static permittivity of 16.2 to 20.0 by axis.", "Only the nearest neighbours are listed, so longer bonds may be left out.", "The remaining notes are on the crystal's structure and ground state.", "A real form can lie above another if it is made at high pressure or temperature. DFT can also misrank two forms, as r²SCAN puts rutile above anatase, and hcp Co above bcc.", "r²SCAN puts Cu's and Ag's filled d levels too high, so such a compound's gap is typically 0.6 to 1.1 eV too narrow, and can close."], "caution": "Some of these results are doubtful; see the notes after them.", "structure": {"cell": {"a": 6.618, "b": 7.311, "c": 6.929, "beta": 98.05}, "sites": [["La", "4e", 0.1898, 0.0534, 0.301], ["Cu", "4e", 0.4258, 0.6608, 0.4496], ["S", "4e", 0.092, 0.7261, 0.4984], ["S", "4e", 0.4156, 0.1173, 0.725]], "relaxed_in": "r²SCAN", "starting_structure": "a measured one from the Crystallography Open Database"}, "values": {"host_band_gap_eV": 2.19, "stable_charges": null, "transition_levels": [{"charges": "+2/0", "above_valence_band_eV": null, "below_conduction_band_eV": null}]}, "ground_state": {"method": "r²SCAN", "program": "our DFT code", "energy_above_hull_meV_per_atom": 12, "magnetic_order": "none"}, "notes_on_the_results": {"notes": ["VASP then ran HSE06 on five of the defect's structures and on the perfect cell, with the atoms held. Those are the states that were stable in r²SCAN or might become so, and the hybrid hasn't tested any other charge. The valence-band top is the perfect cell's highest level, moved by r²SCAN's step from its k-point to the true top, and the gap of 2.2 eV is HSE06's by our DFT code.", "The study in r²SCAN has these doubts. The closed shell at a charge of −2 came out unstable beside a stable open one, from whose structure it wasn't started. So a lower form or spin of it may have been missed, and its energy and levels aren't settled. Whether a charge more negative than +1 is stable isn't known, since that turns on an energy that this method can't give. The hybrid ran only on its structures, so a level beside a charge of −2 isn't settled here either.", "As the Fermi level rises through the gap, the defect's charge seems to go from +2 to 0. (+2/0) isn't settled: at a charge of +1, the search for a trapped electron found only one that has at most a quarter of its orbital on any one atom, and whose depth this method can't give. Such a carrier can still be a small polaron that one atom shares with its neighbours. By r²SCAN or r²SCAN+rVV10, with the self-interaction taken out, most that we examined had over two thirds of their orbital on seven atoms. Whatever that state's energy, the charges +2 and 0 cross 1.79 eV above the valence-band top and 0.41 eV below the conduction-band bottom. The charge of 0 may not be stable at all, since the state at a charge of +1 may lie lower. No negative state was found to be stable in the gap (though the crossing (0/−1) lies only 0.03 eV inside the conduction band).", "Counting from the valence-band top, the study from r²SCAN's energies, in the same gap, has (+2/0) unsettled at 1.69 eV; (0/−3) at 2.19 eV. Not all of that study's levels are settled.", "At a charge of +2, it has 5 S at 2.63 to 2.93 Å and 1 Cu at 3.06 Å, where Cu had 4 S at 2.33 to 2.56 Å and 1 Cu at 2.61 Å, and lies 0.5 Å off the site. At a charge of 0, it has 5 S at 2.66 to 3.13 Å and 1 Cu at 2.84 Å, where Cu had 4 S at 2.33 to 2.56 Å and 1 Cu at 2.61 Å, and lies 0.4 Å off the site.", "Where La has a partly filled d or f shell, its levels are less sure, since its structures and spins are r²SCAN's, and a hybrid too can misplace such a shell. Much of the conduction-band bottom lies on La, whose 4f levels r²SCAN misplaces, so the defect's levels are less sure than usual.", "The remaining notes are on the crystal's structure and ground state.", "The crystal lies 12 meV per atom above another structure of this formula, one from our own calculations in space group Pnma."]}, "run_times": {"this_property": ["Our DFT code, r²SCAN single point (16 atoms, 36 k-points): 17 s on 4 vCPUs (AMD EPYC).", "Our DFT code, HSE06 single point (16 atoms, 36 k-points): 2.6 min on 16 vCPUs (AMD EPYC).", "Our DFT code, r²SCAN single point with band energies (16 atoms, 60 k-points, bands at 4 k-points): 18 s on 4 vCPUs (AMD EPYC).", "Our DFT code, r²SCAN DFPT Γ-point phonons, permittivity and Born charges with their ground state (16 atoms, 48 k-points, 5×5×5 k-mesh for the density and further k-points of its own for the field's response): 2.1 min on 16 vCPUs (AMD EPYC).", "pydefect, finite-size charge corrections, 38 runs: 2 to 3 s each on 4 vCPUs, summing to 81 s.", "Its runs, timed or not, include those on the perfect crystal, and the semilocal search for the defect's structures."]}}